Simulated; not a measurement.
{"formula": "Ca2PtSnO6", "space_group": "P2_1/c", "property": "Seebeck coefficient against doping and temperature", "of": {"carriers": "holes"}, "method": {"name": "Boltzmann equation at a constant relaxation time, on r²SCAN's bands with spin–orbit coupling", "program": "The DFT code and BoltzTraP2 26.3.1", "known_error": "In our only tests with gaps over 1 eV in r²SCAN, on three oxides and TiCoSb, whose gaps reach 2.2 eV, it fell short of all 14 measured coefficients, typically by a third."}, "notes": ["BoltzTraP2 interpolated the bands from 179 k-points that symmetry leaves distinct, and misses further points near the edges by about 1 meV.", "Each mass is that of one parabolic band with as many holes and the same conductivity or Seebeck coefficient.", "The values without an axis are for grains of all orientations side by side. In so low a symmetry the axes are the conductivity's principal ones, which are found anew at each doping and temperature.", "While one sign of carrier conducts, the coefficient depends on how the relaxation time changes with energy, and not on its length. The second set of values has scattering in proportion to the density of states, which in doped crystals missed measurements by more, nearly always falling short, and sometimes had the wrong sign.", "Doping only moves the Fermi level in the static crystal's bands, which is crude at 10²¹ per cm³. Phonon drag and polarons are left out, and whether the crystal can be so doped or so heated isn't calculated.", "The remaining notes are on the crystal's structure and ground state.", "In our tests on compounds of Rh, Ir, Pd, Pt or Au with oxygen or a halogen, the gap in r²SCAN was typically 30 to 50% narrower than HSE06's, which may itself be too wide."], "structure": {"cell": {"a": 5.456, "b": 5.64, "c": 9.451, "beta": 124.56}, "sites": [["Ca", "4e", 0.2319, 0.0589, 0.7487], ["Pt", "2a", 0, 0, 0], ["Sn", "2d", 0.5, 0, 0.5], ["O", "4e", 0.1398, 0.2014, 0.4462], ["O", "4e", 0.245, 0.6999, 0.4441], ["O", "4e", 0.3537, 0.0382, 0.2471]], "relaxed_in": "r²SCAN", "starting_structure": "a calculated one from the Alexandria database"}, "values": {"net_doping_per_cm3": [1e+18, 1e+19, 1e+20, 1e+21], "seebeck_coefficient_microvolt_per_K": {"300 K": [584, 386, 200, 75], "600 K": [688, 491, 296, 125], "900 K": [736, 542, 345, 157]}, "seebeck_coefficient_with_scattering_by_density_of_states_microvolt_per_K": {"300 K": [521, 325, 140, 6], "600 K": [612, 414, 219, 47], "900 K": [666, 470, 274, 88]}, "seebeck_coefficient_by_axis_microvolt_per_K": {"best conducting": {"300 K": [582, 385, 198, 69], "600 K": [683, 485, 290, 118], "900 K": [731, 537, 340, 152]}, "second": {"300 K": [581, 384, 196, 71], "600 K": [682, 484, 290, 130], "900 K": [734, 540, 344, 164]}, "third": {"300 K": [589, 392, 206, 87], "600 K": [703, 505, 311, 127], "900 K": [745, 551, 353, 153]}}, "conductivity_over_relaxation_time_1e18_per_ohm_m_s": {"300 K": [0.014, 0.14, 1.3, 11], "600 K": [0.011, 0.11, 1.0, 8.4], "900 K": [0.0078, 0.078, 0.77, 6.4]}, "conductivity_over_relaxation_time_by_axis_1e18_per_ohm_m_s": {"best conducting": {"300 K": [0.016, 0.16, 1.5, 12], "600 K": [0.012, 0.12, 1.2, 9.0], "900 K": [0.0085, 0.085, 0.83, 6.7]}, "second": {"300 K": [0.014, 0.14, 1.4, 10], "600 K": [0.011, 0.11, 1.1, 8.3], "900 K": [0.0078, 0.077, 0.76, 6.4]}, "third": {"300 K": [0.011, 0.11, 1.1, 9.7], "600 K": [0.0094, 0.094, 0.93, 7.9], "900 K": [0.0073, 0.072, 0.71, 6.0]}}, "undoped_seebeck_coefficient_microvolt_per_K": {"900 K": -448}, "undoped_seebeck_coefficient_with_scattering_by_density_of_states_microvolt_per_K": {"900 K": -356}, "undoped_seebeck_coefficient_by_axis_microvolt_per_K": {"best conducting": {"900 K": -495}, "second": {"900 K": -456}, "third": {"900 K": -378}}, "undoped_conductivity_over_relaxation_time_1e18_per_ohm_m_s": {"900 K": 0.00078}, "undoped_conductivity_over_relaxation_time_by_axis_1e18_per_ohm_m_s": {"best conducting": {"900 K": 0.00091}, "second": {"900 K": 0.00073}, "third": {"900 K": 0.00069}}, "undoped_carriers_of_each_sign_per_cm3": {"900 K": 2.9e+16}, "fermi_level_below_the_valence_band_top_eV": {"300 K": [-0.11, -0.05, 0.02, 0.14], "600 K": [-0.29, -0.17, -0.04, 0.11], "900 K": [-0.5, -0.32, -0.14, 0.06]}, "conductivity_mass_in_electron_masses": {"300 K": [2.1, 2.1, 2.1, 2.7], "600 K": [2.6, 2.6, 2.7, 3.4], "900 K": [3.6, 3.6, 3.7, 4.4]}, "seebeck_mass_in_electron_masses": {"300 K": [2.0, 2.0, 2.1, 2.6], "600 K": [2.3, 2.3, 2.3, 2.4], "900 K": [2.3, 2.3, 2.3, 2.2]}, "highest_power_factor_over_relaxation_time_1e10_W_per_m_K2_s": {"300 K": 6.4, "600 K": 14, "900 K": 16}, "doping_at_that_power_factor_per_cm3": {"300 K": 6e+20, "600 K": 6e+20, "900 K": 7e+20}, "seebeck_coefficient_at_that_power_factor_microvolt_per_K": {"300 K": 98, "600 K": 161, "900 K": 184}, "with_a_coefficient_of_at_least_100_microvolt_per_K": {"highest_power_factor_over_relaxation_time_1e10_W_per_m_K2_s": {"300 K": 6.4}, "doping_at_that_power_factor_per_cm3": {"300 K": 5e+20}, "seebeck_coefficient_at_that_power_factor_microvolt_per_K": {"300 K": 102}}, "gap_of_these_bands_eV": 1.53}, "ground_state": {"method": "r²SCAN", "program": "dft", "energy_above_hull_meV_per_atom": 37, "magnetic_order": "none"}, "notes_on_the_results": {"notes": ["The bands have a gap of 1.53 eV, against a gap of 1.62 eV without spin–orbit coupling.", "Within 0.3 eV of their top, the valence bands have maxima at the zone-boundary point k = (0.5, 0.5, −0.5) (one valley), at Γ (one valley, 0.12 eV lower) and at the zone-boundary point k = (0.5, 0.5, −0.5) (one valley, 0.24 eV lower). Here k is in the reciprocal axes of the conventional cell. Valleys with a barrier of under 15 meV between them count as one.", "The undoped values hang on the gap, and the coefficient above all on the assumption that electrons and holes have the same relaxation time. At 900 K they hold only for a perfect crystal, since a real one's defects can outnumber so few carriers. At 300 and 600 K the gap is too wide for the sums to give them.", "The highest power factor is sought among the dopings of 10¹⁷ to 10²¹ per cm³ that give the coefficient the carriers' own sign, and leave the Fermi level within 0.5 eV of the gap. At 300 K its coefficient is under 100 μV/K in size, so the carriers' own conduction of heat would leave a poor thermoelectric."]}, "run_times": {"this_property": ["r²SCAN+SOC single point with band energies, 2 runs (20 atoms, 36 k-points): 25 s (bands at 53 k-points) and 1.8 min (bands at 150 k-points) on 16 vCPUs.", "BoltzTraP2, band interpolation and Boltzmann transport (20 atoms, 10 bands, 179 irreducible k-points): 3 s on 4 vCPUs (Intel Xeon).", "BoltzTraP2, band interpolation and search for valleys (20 atoms, 10 bands, 179 irreducible k-points): 2 s on 4 vCPUs (Intel Xeon).", "Together these used 36 vCPU-minutes."]}}